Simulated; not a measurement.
{"formula": "Y4NS2", "space_group": "R-3m", "property": "plasma frequency and Fermi velocity", "method": {"name": "r²SCAN", "program": "The DFT code and BoltzTraP2 26.3.1", "known_error": "In our tests on 28 metals, its plasma frequencies missed the measured ones by 13% in the median and were mostly too high, most of all in the magnets Fe and FeSn, at 1.7 and 2.6 times the measured."}, "notes": ["BoltzTraP2 interpolated the bands from 564 irreducible k-points. The sums over the Fermi surface are at 300 K, without spin–orbit coupling. The plasma frequency is Drude's, unscreened. All electrons are taken to have one mean free path λ, which isn't calculated. Correlations that make electrons heavier are left out.", "These are the figures of the magnetic order that is given, and can change much with that order.", "The remaining notes are on the crystal's structure and ground state.", "r²SCAN can give a metal moments that are too large, or that the real one lacks, and can choose the wrong order."], "structure": {"cell": {"a": 3.682, "c": 37.686}, "sites": [["Y", "6c", 0, 0, 0.1287], ["Y", "6c", 0, 0, 0.2988], ["N", "3a", 0, 0, 0], ["S", "6c", 0, 0, 0.4148]], "relaxed_in": "r²SCAN", "starting_structure": "a calculated one from the Alexandria database"}, "values": {"plasma_frequency_eV": 2.66, "rms_fermi_velocity_1e5_m_per_s": 4.67, "resistivity_times_mean_free_path_1e-16_ohm_m2": 33.9, "lowest_plasma_frequency_eV": 1.74, "highest_plasma_frequency_eV": 3.01, "resistivity_times_mean_free_path_along_best_axis_1e-16_ohm_m2": 26.8, "resistivity_times_mean_free_path_along_worst_axis_1e-16_ohm_m2": 71.9}, "ground_state": {"method": "r²SCAN", "program": "dft", "energy_above_hull_meV_per_atom": 19, "magnetic_order": "antiferromagnetic"}, "notes_on_the_results": {"notes": ["The plasma frequency is 3.01 eV in the ab plane and 1.74 along c, with a root mean square of 2.66. On their own k-mesh, these sums have 0.26 states per eV and atom at the Fermi level.", "The resistivity times λ is 26.8 × 10⁻¹⁶ Ω m² in the ab plane and 71.9 along c, with a harmonic mean of 33.9."]}, "run_times": {"this_property": ["r²SCAN single point with band energies, 7 runs (14 atoms, 392 k-points, spin-polarised): from 22 s (bands at 40 k-points) to 81 s (bands at 320 k-points) on 16 vCPUs (AMD EPYC), summing to 5.6 min.", "BoltzTraP2, band interpolation and Boltzmann transport, 4 runs (14 atoms, 10 bands): from 6 s (40 irreducible k-points) to 8 s (564 irreducible k-points) on 4 vCPUs (AMD EPYC), summing to 26 s.", "Together these used 92 vCPU-minutes."]}}